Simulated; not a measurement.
{"formula": "Pa3Rh3Sb4", "space_group": "I-43d", "property": "doping limits", "method": {"name": "r²SCAN supercells of the charged native defects, at one k-point, corrected for their size, and set against HSE06's band edges", "program": "VASP 6.6.1, with our DFT code for the band edges and the permittivity, and pydefect 0.10.1 for the correction", "known_error": "Where two crystals' limits differed by 0.75 eV or more, the one with the lower value had reached the higher measured carrier density in 26 of 26 p-type pairs, mostly against three oxides, and 36 of 47 n-type ones, and in wide gaps the limits can be too hopeful by 0.7 eV or more."}, "notes": ["A limit is the Fermi level at which the first of these native defects costs nothing, and says nothing of whether a dopant dissolves or is shallow.", "The remaining notes are on the crystal's structure and ground state.", "Few compounds of Pa have been made, so a missing competing phase is likelier than usual."], "caution": "Some of these results are doubtful; see the notes after them.", "values": {"host_band_gap_eV": 0.91, "p_type_limit_above_valence_band_eV": -0.38, "n_type_limit_below_conduction_band_eV": -0.43, "growth_for_these_limits": "the best for each doping", "are_only_lower_bounds": true}, "structure": {"cell": {"a": 9.608}, "sites": [["Pa", "12a", 0.375, 0, 0.25], ["Rh", "12b", 0.875, 0, 0.25], ["Sb", "16c", 0.0854, 0.0854, 0.0854]], "relaxed_in": "r²SCAN", "starting_structure": "a calculated one from the Alexandria database"}, "ground_state": {"method": "r²SCAN", "program": "our DFT code", "energy_above_hull_meV_per_atom": 0, "magnetic_order": "none"}, "notes_on_the_results": {"notes": ["The limits are from vacancies of Pa, Rh and Sb; interstitial Pa, Rh and Sb; the antisites Pa on Rh, Pa on Sb, Rh on Pa, Rh on Sb, Sb on Pa and Sb on Rh. Net charges are in brackets, with any spin. The elements' usual charges are no guide here, so each is taken with its electrons paired at growing charges of both signs, up to one that is too great for it, and beyond 4 only as far as its ions' full charges lead. Unpaired electrons are tried where one of those states has a level for them. A listed state needn't be the defect's stable one anywhere in the gap, and at a high charge may include carriers that the host traps beside it. A defect that rebuilds its bonds in a way that wasn't calculated may cost less, which would make a limit too hopeful. The supercell has 60 atoms, and its images lie 9.6 Å apart. There, at one mean-value k-point, away from Γ, VASP relaxed 176 defect structures with PBEsol, and then, with r²SCAN, each defect's best at each charge that it held. A relaxation stops, often at its first step in the second functional, once it is predicted to gain under 4 meV more in the first or 8 meV in the second, and that gain is counted. One that runs out of steps may have up to 50 meV left. The size correction (after Kumagai and Oba) uses a static permittivity of 54.", "Aligned by the mean electrostatic potential, HSE06's valence-band top lies 0.24 eV below r²SCAN's, and its conduction-band bottom 0.20 eV above r²SCAN's, whose gap is 0.47 eV with the supercell's settings. These values leave out spin–orbit coupling, which narrows the ground state's gap by 0.08 eV. The chemical potentials are bounded by the crystal's competing phases, calculated in our DFT code with r²SCAN at 0 K. Any lower form of its own formula is ignored.", "p-type limit: −0.38 eV, counted from the valence-band top into the gap, and so inside the band. Only with the Fermi level there would Pa on Sb (6+) cost nothing. This is in the growth that favours p-type doping most, with chemical potentials, counted from the elements at 0 K, of −1.80 eV for Pa, −1.00 eV for Rh and −0.26 eV for Sb, in equilibrium with solid RhSb₃ from the Materials Project and solid RhSb₂ from the Materials Project.", "In that growth, with the Fermi level at the valence-band top, the formation energies, in the order in which the donors would pin it, are 2.27 eV for Pa on Sb (6+), 2.44 eV for interstitial Pa (6+, spin 1/2), 0.42 eV for the Rh vacancy (+), 2.19 eV for Sb on Rh (5+, spin 1/2), 1.96 eV for Sb on Rh (4+), 2.05 eV for Pa on Sb (4+, spin 1), 2.62 eV for Pa on Sb (5+, spin 1/2), 2.67 eV for interstitial Pa (5+, spin 1), 2.35 eV for interstitial Sb (4+, spin 1/2), 2.99 eV for interstitial Pa (4+, spin 3/2), 2.27 eV for Sb on Rh (3+, spin 1/2), 2.34 eV for Pa on Sb (3+, spin 1/2), 1.65 eV for Sb on Pa (2+), 2.62 eV for the Sb vacancy (3+), 2.67 eV for interstitial Sb (3+), 1.85 eV for interstitial Rh (2+, spin 1/2), 2.40 eV for the Sb vacancy (2+, spin 1/2), 2.64 eV for Sb on Rh (2+, spin 1), 2.68 eV for Pa on Sb (2+), 5.60 eV for Pa on Rh (4+), 4.22 eV for interstitial Pa (3+), 3.14 eV for interstitial Sb (2+, spin 1/2), 1.59 eV for Sb on Pa (+, spin 1/2), 3.35 eV for Rh on Pa (2+), 5.39 eV for Pa on Rh (3+, spin 1/2), 1.81 eV for interstitial Rh (+), 5.42 eV for Pa on Rh (2+), 2.78 eV for the Sb vacancy (+), 3.07 eV for Sb on Rh (+, spin 3/2), 3.12 eV for Pa on Sb (+, spin 1/2), 3.35 eV for Rh on Pa (+, spin 1/2), 4.14 eV for interstitial Sb (+) and 5.46 eV for Pa on Rh (+, spin 3/2). Where a defect costs more at a greater charge, by these energies it never takes that charge with the Fermi level in the gap. Pa on Sb (6+) has 3 Rh at 2.62 to 2.66 Å, where Sb had 3 Rh at 2.69 Å, and lies 0.4 Å off the site.", "n-type limit: −0.43 eV, counted from the conduction-band bottom into the gap, and so inside the band. Only with the Fermi level there would the Pa vacancy (5−) cost nothing. This is in the growth that favours n-type doping most, with chemical potentials, counted from the elements at 0 K, of −0.15 eV for Pa, −1.50 eV for Rh and −1.12 eV for Sb, in equilibrium with solid Pa₃Sb from the Materials Project and solid Pa₂Rh₂Sb from Alexandria. The limit depends on how stable solid Pa₂Rh₂Sb really is, for which only a predicted structure was used.", "In that growth, with the Fermi level at the conduction-band bottom, the formation energies, in the order in which the acceptors would pin it, are 2.17 eV for the Pa vacancy (5−), 2.26 eV for Rh on Sb (4−), 2.48 eV for the Pa vacancy (4−, spin 1/2), 1.95 eV for Rh on Sb (3−, spin 1/2), 3.91 eV for Rh on Pa (5−, spin 1/2), 3.39 eV for Pa on Rh (4−), 1.74 eV for Rh on Sb (2−, spin 1), 2.87 eV for the Pa vacancy (3−), 3.85 eV for Rh on Pa (4−), 4.17 eV for Rh on Pa (3−, spin 1/2), 1.45 eV for interstitial Rh (−), 2.91 eV for Pa on Rh (2−, spin 2), 3.32 eV for Sb on Pa (2−), 3.62 eV for the Pa vacancy (2−, spin 1/2), 2.07 eV for Rh on Sb (−, spin 1/2), 2.29 eV for the Sb vacancy (−, spin 1), 4.60 eV for Rh on Pa (2−, spin 1), 3.26 eV for Pa on Rh (−, spin 3/2), 3.71 eV for Sb on Pa (−, spin 1/2), 4.07 eV for Sb on Rh (−, spin 1/2), 4.43 eV for the Pa vacancy (−), 5.02 eV for Rh on Pa (−, spin 1/2) and 5.77 eV for interstitial Sb (−). Where a defect costs more at a greater charge, by these energies it never takes that charge with the Fermi level in the gap. Around the Pa vacancy (5−), its 4 nearest Rh (at first 2.94 Å away) move about 0.2 Å outwards, and its 8 nearest Sb (at first 3.30 to 3.35 Å away) move about 0.05 Å inwards.", "The Pa vacancy (+), the Rh vacancy (3+), the Rh vacancy (2+), interstitial Rh (3+), Pa on Sb (8+), Pa on Sb (7+), Rh on Pa (4+), Rh on Pa (3+), Rh on Sb (2+), Rh on Sb (+), Sb on Pa (4+) and Sb on Pa (3+) are left out, since each doesn't hold that charge here, and takes electrons from the valence band or from distant atoms. Interstitial Pa (+), the Rh vacancy (−), the Sb vacancy (3−), the Sb vacancy (2−), interstitial Pa (−), interstitial Rh (3−), interstitial Rh (2−), interstitial Sb (3−), interstitial Sb (2−), Pa on Rh (3−), Pa on Rh (5−), Pa on Sb (2−), Pa on Sb (−), Sb on Pa (4−), Sb on Pa (3−) and Sb on Rh (2−) are left out, since each doesn't hold that charge here, and gives electrons to the conduction band or to distant atoms. Whether a defect holds a charge was tested only in PBEsol or r²SCAN, so a state that is left out might be held with the Fermi level between r²SCAN's band edge and HSE06's. Both limits lie beyond r²SCAN's own band edges, so such a state could pin the Fermi level sooner. A hole or an electron in a wide orbital that is made of a band's own states is taken to move with that band's edge from r²SCAN to HSE06. The formation energies above include that change, which is 0.48 eV for the Sb vacancy (3+), 0.40 eV for interstitial Pa (3+), 0.48 eV for interstitial Rh (+), 0.72 eV for interstitial Rh (2+, spin 1/2), 0.40 eV for interstitial Sb (+), 0.48 eV for Pa on Rh (4+), 0.24 eV for Pa on Rh (3+, spin 1/2), 0.48 eV for Pa on Sb (6+), 0.72 eV for Pa on Sb (5+, spin 1/2), 0.48 eV for Rh on Pa (2+), 0.24 eV for Rh on Pa (+, spin 1/2), 0.48 eV for Sb on Pa (2+), 0.24 eV for Sb on Pa (+, spin 1/2), 0.48 eV for Sb on Rh (5+, spin 1/2), 0.48 eV for the Pa vacancy (−), 0.24 eV for the Pa vacancy (2−, spin 1/2), 0.20 eV for the Sb vacancy (−, spin 1), 0.80 eV for interstitial Sb (−), 0.40 eV for Pa on Rh (4−), 0.20 eV for Rh on Pa (5−, spin 1/2), 0.80 eV for Rh on Sb (4−), 0.40 eV for Rh on Sb (3−, spin 1/2) and 0.40 eV for Sb on Rh (−, spin 1/2).", "A separate study of the Rh vacancy found a state at a charge of −1 that isn't counted here. In the same growth it would put the n-type limit at −0.19 eV, so the one that is given may be too hopeful.", "The remaining notes are on the crystal's structure and ground state.", "The ground state's band edges weren't searched for again with spin–orbit coupling, so its gap with that may be too wide.", "In r²SCAN, a gap as narrow as this crystal's is often half the real one, or less."]}, "run_times": {"this_property": ["Our DFT code, r²SCAN single point (20 atoms, 3×3×3 k-mesh): 23 s on 4 vCPUs (Intel Xeon).", "Our DFT code, HSE06 single point with band energies (20 atoms, 32 k-points, bands at 3 k-points): 2.8 min on 16 vCPUs (AMD EPYC).", "Our DFT code, r²SCAN single point with band energies (20 atoms, 4×4×4 k-mesh, bands at 4 k-points): 54 s on 4 vCPUs (Intel Xeon).", "Our DFT code, r²SCAN DFPT Γ-point phonons, permittivity and Born charges with their ground state (20 atoms, 5×5×5 k-mesh, 8×8×8 k-mesh for the field's response in a reduced basis): 22 min on 32 vCPUs (Intel Xeon).", "pydefect, finite-size charge corrections, 258 runs: 1 to 5 s each on 4 vCPUs, summing to 10 min.", "Its runs, timed or not, include those on the perfect crystal, and any on an element, but not those behind its hull of competing phases."]}}